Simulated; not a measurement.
{"formula": "MnCu6Zn", "space_group": "C2/m", "property": "altermagnetism and spin splitting", "method": {"name": "r²SCAN", "program": "dft", "known_error": "Its classing of a given order agreed with a second analysis for all 137 antiferromagnets in our tests, so it is as sure as the calculated order and structure."}, "notes": ["The remaining notes are on the crystal's structure and ground state.", "r²SCAN can give a metal moments that are too large, or that the real one lacks, and can choose the wrong order."], "structure": {"cell": {"a": 8.165, "b": 3.638, "c": 7.268, "beta": 116.55}, "sites": [["Mn", "2a", 0, 0, 0], ["Cu", "4i", 0.2505, 0, 0.3768], ["Cu", "4i", 0.2505, 0, 0.8739], ["Cu", "4i", 0.4991, 0, 0.2521], ["Zn", "2c", 0, 0, 0.5]], "relaxed_in": "r²SCAN", "starting_structure": "a calculated one from the Alexandria database"}, "values": {"is_altermagnet": false, "largest_spin_moment_within_a_sphere_μB": 3.84}, "ground_state": {"method": "r²SCAN", "program": "dft", "energy_above_hull_meV_per_atom": 9, "magnetic_order": "antiferromagnetic"}, "notes_on_the_results": {"notes": ["In the calculated order, spins are parallel out to 4.47 Å, and opposed in half of the Mn–Mn pairs at 6.81 Å and in half at 7.27 Å. The real crystal's pattern can be another.", "It isn't an altermagnet, since a translation takes one spin's atoms to the other's, which makes the two spins' bands the same at every k-point. None of the orders that were searched is one."]}}